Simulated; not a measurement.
{"formula": "Zr5TaC6", "space_group": "C2/m", "property": "plasma frequency and Fermi velocity", "method": {"name": "r²SCAN", "program": "The DFT code and BoltzTraP2 26.3.1", "known_error": "In our tests on 28 metals, its plasma frequencies missed the measured ones by 13% in the median and were mostly too high, most of all in the magnets Fe and FeSn, at 1.7 and 2.6 times the measured."}, "notes": ["BoltzTraP2 interpolated the bands from 433 irreducible k-points. The sums over the Fermi surface are at 300 K, without spin–orbit coupling. The plasma frequency is Drude's, unscreened. All electrons are taken to have one mean free path λ, which isn't calculated. Correlations that make electrons heavier are left out."], "structure": {"cell": {"a": 5.712, "b": 9.893, "c": 5.713, "beta": 109.48}, "sites": [["Zr", "2a", 0, 0, 0], ["Zr", "4g", 0, 0.3331, 0], ["Zr", "4h", 0, 0.1663, 0.5], ["Ta", "2d", 0, 0.5, 0.5], ["C", "4i", 0.2567, 0, 0.745], ["C", "8j", 0.2439, 0.3374, 0.7443]], "relaxed_in": "r²SCAN", "starting_structure": "a calculated one from the Alexandria database"}, "values": {"plasma_frequency_eV": 4.44, "rms_fermi_velocity_1e5_m_per_s": 7.47, "resistivity_times_mean_free_path_1e-16_ohm_m2": 18.9, "lowest_plasma_frequency_eV": 4.35, "highest_plasma_frequency_eV": 4.55, "resistivity_times_mean_free_path_along_best_axis_1e-16_ohm_m2": 18.1, "resistivity_times_mean_free_path_along_worst_axis_1e-16_ohm_m2": 19.5}, "ground_state": {"method": "r²SCAN", "program": "dft", "energy_above_hull_meV_per_atom": 0, "magnetic_order": "none"}, "notes_on_the_results": {"notes": ["The plasma frequency is 4.55 eV at 8° from a, 4.41 at 8° from the normal to the ab plane and 4.35 along b, with a root mean square of 4.44.", "The resistivity times λ is 18.1 × 10⁻¹⁶ Ω m² at 6° from a, 19.1 at 6° from the normal to the ab plane and 19.5 along b, with a harmonic mean of 18.9."]}, "run_times": {"this_property": ["r²SCAN single point with band energies, 3 runs (12 atoms, 288 k-points): from 9 s (bands at 150 k-points) to 14 s (bands at 433 k-points) on 16 vCPUs (AMD EPYC), summing to 34 s.", "BoltzTraP2, band interpolation and Boltzmann transport, 2 runs (12 atoms, 6 bands): 8 s (433 irreducible k-points) and 9 s (150 irreducible k-points) on 4 vCPUs (AMD EPYC).", "Together these used 10 vCPU-minutes."]}}